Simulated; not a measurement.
{"formula": "KAc2RuO5", "space_group": "P4/mbm", "property": "Mössbauer parameters", "of": {"nucleus": "99Ru"}, "method": {"name": "r²SCAN", "program": "dft", "known_error": "In our tests its isomer shifts missed 11 measured ones by 0.06 mm/s on average, of a range of 1.9."}, "notes": ["The parameters are for atoms at rest. Velocities are for the γ ray of 89.4 keV. The coupling is eQVzz, for the excited level's tabulated quadrupole moment Q of +231 mb (Stone, IAEA, INDC(NDS)-0833, 2021).", "The hyperfine field rests on the calculated magnetic order, leaves out its orbital and dipolar parts, which can be as large, and isn't given as a value. In our tests on two oxides, with parallel spins, it was 0.9 and 2.9 times the measured one.", "The isomer shift is against Ru metal, from the density at the nucleus by a straight line that is fitted to the measured shifts of 11 sites. Four of those are complex ions, which we calculated in salts of our own choice. We haven't compared this nucleus's calculated couplings with measured ones.", "The gradients are those of the magnetic state, whose order, uneven filling of the orbitals or slight distortion can give a site a gradient or an asymmetry that the structure's symmetry forbids.", "The gradient at Ru depends on how its open d shell is filled, which spin–orbit coupling, left out here, can change. In our tests on four salts of Fe with nearly degenerate d orbitals, the splittings were mostly 1.6 to 3 times too large.", "The remaining notes are on the crystal's structure and ground state.", "The magnetic orders were compared without spin–orbit coupling, which is strong on Ru, and can change which is lowest.", "r²SCAN can choose the wrong magnetic order, or give one to a crystal that really has none."], "caution": "The crystal's structure or ground state is in some doubt; see the notes after the results.", "values": {"sites": {"Ru": {"isomer_shift_mm_per_s": 0.07, "quadrupole_coupling_mm_per_s": 1.12, "Vzz_1e21_V_per_m2": 14.5, "asymmetry": 0.21, "Vzz_axis": "at right angles to c", "contact_hyperfine_field_T": null}}}, "structure": {"cell": {"a": 7.23, "c": 5.91}, "sites": [["K", "2a", 0, 0, 0], ["Ac", "4h", 0.1806, 0.6806, 0.5], ["Ru", "2d", 0, 0.5, 0], ["O", "2b", 0, 0, 0.5], ["O", "8k", 0.3712, 0.8712, 0.2412]], "relaxed_in": "r²SCAN", "starting_structure": "a calculated one from the Alexandria database"}, "ground_state": {"method": "r²SCAN", "program": "dft", "energy_above_hull_meV_per_atom": 17, "magnetic_order": "antiferromagnetic"}, "notes_on_the_results": {"notes": ["At Ru the calculation gives a contact hyperfine field of size 50.2 T.", "By Löwdin's projections, Ru's d orbitals hold 6.35 electrons, and dxy + dx²−y² − (dxz + dyz)/2 − dz² is −0.78, with z along the axis of Vzz. These counts move charge from anions to cations, so they compare only between sites with like neighbours, and to about 0.03 electron. A positive imbalance makes Vzz more positive, but uneven p orbitals, which aren't counted, often outweigh it.", "The remaining notes are on the crystal's structure and ground state.", "Without a U, the gap in r²SCAN of a compound with moments on an open d shell can be several times too narrow."]}, "run_times": {"this_property": ["r²SCAN single point with electric field gradients (36 atoms, 64 k-points, spin-polarised): 42 s on 16 vCPUs (Intel Xeon).", "r²SCAN single point (36 atoms, 64 k-points, spin-polarised): 46 s on 16 vCPUs (Intel Xeon).", "Together these used 23 vCPU-minutes."]}}